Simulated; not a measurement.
{"formula": "Pb7Fe7F34", "space_group": "P-1", "property": "a calculation that gave no result", "of": {"calculation": "magnetocrystalline anisotropy", "settings": {"functional": "r2SCAN", "self-consistent": false}}, "method": {"name": "magnetocrystalline anisotropy, for the crystal as relaxed in r²SCAN+U (U = 2.5 eV on Fe)", "program": "dft"}, "notes": ["The remaining notes are on the crystal's structure and ground state.", "In our tests on five chlorides and bromides, the gap in r²SCAN with a U was up to 1.5 eV too narrow. We have tested no fluoride, whose gap may be several eV too narrow.", "r²SCAN+U can choose the wrong magnetic order, or give one to a crystal that really has none.", "With a U, an order of the d orbitals can distort a crystal far more than it really does."], "caution": "The crystal's structure or ground state is in some doubt; see the notes after the results.", "structure": {"cell": {"a": 7.637, "b": 9.897, "c": 9.918, "alpha": 69.02, "beta": 79.93, "gamma": 79.88}, "sites": [["Pb", "1a", 0, 0, 0], ["Pb", "2i", 0.0962, 0.7389, 0.7423], ["Pb", "2i", 0.2934, 0.1613, 0.5448], ["Pb", "2i", 0.2982, 0.548, 0.1597], ["Fe", "1h", 0.5, 0.5, 0.5], ["Fe", "2i", 0.1984, 0.8639, 0.3505], ["Fe", "2i", 0.1994, 0.3544, 0.8619], ["Fe", "2i", 0.4648, 0.1663, 0.1642], ["F", "2i", 0.0026, 0.0088, 0.2605], ["F", "2i", 0.0114, 0.4925, 0.7583], ["F", "2i", 0.018, 0.2532, 0.0137], ["F", "2i", 0.0202, 0.7542, 0.4952], ["F", "2i", 0.1834, 0.7784, 0.2089], ["F", "2i", 0.1901, 0.489, 0.9639], ["F", "2i", 0.1953, 0.2097, 0.7782], ["F", "2i", 0.1957, 0.9657, 0.4827], ["F", "2i", 0.2279, 0.2505, 0.2469], ["F", "2i", 0.2979, 0.897, 0.9], ["F", "2i", 0.3202, 0.428, 0.4221], ["F", "2i", 0.3734, 0.9832, 0.2105], ["F", "2i", 0.3742, 0.4581, 0.7136], ["F", "2i", 0.3898, 0.7221, 0.4383], ["F", "2i", 0.3937, 0.2321, 0.9704], ["F", "2i", 0.4628, 0.6443, 0.8796], ["F", "2i", 0.4674, 0.8934, 0.6432]], "relaxed_in": "r²SCAN+U (U = 2.5 eV on Fe)", "starting_structure": "a measured one from the Crystallography Open Database"}, "ground_state": {"method": "r²SCAN+U", "program": "dft", "energy_above_hull_meV_per_atom": 4, "magnetic_order": "ferrimagnetic", "kind_of_order_is_decided_in_this_method": false}, "notes_on_the_results": {"notes": ["The anisotropy is not settled, since the spins' response to spin–orbit coupling comes out unstable. An unstable response may be the method's fault, or the calculated collinear order may be no minimum.", "The remaining notes are on the crystal's structure and ground state.", "The crystal's relaxation began in space group C2/m with 48 atoms in the primitive cell, and didn't keep that symmetry.", "The magnetic order is undecided, since the lowest states are too close to rank with confidence."]}, "run_times": {"this_calculation": ["r²SCAN single point with force-theorem magnetic anisotropy, stopped by an error, 3 runs (48 atoms, 24 k-points, spin-polarised): 2.6 to 22 min each on 16 vCPUs, summing to 27 min."]}}